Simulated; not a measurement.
{"formula": "V2Pd8Zn", "space_group": "C2/m", "property": "altermagnetism and spin splitting", "method": {"name": "r²SCAN", "program": "dft", "known_error": "Its classing of a given order agreed with a second analysis for all 137 antiferromagnets in our tests, so it is as sure as the calculated order and structure."}, "notes": ["The remaining notes are on the crystal's structure and ground state.", "r²SCAN can give a metal moments that are too large, or that the real one lacks, and can choose the wrong order."], "values": {"is_altermagnet": false, "largest_spin_moment_within_a_sphere_μB": 1.54}, "structure": {"cell": {"a": 13.846, "b": 3.926, "c": 6.105, "beta": 104.96}, "sites": [["V", "4i", 0.2749, 0, 0.3529], ["Pd", "4i", 0.0975, 0, 0.4605], ["Pd", "4i", 0.1797, 0, 0.9178], ["Pd", "4i", 0.3553, 0, 0.8001], ["Pd", "4i", 0.4556, 0, 0.2671], ["Zn", "2a", 0, 0, 0]], "relaxed_in": "r²SCAN", "starting_structure": "a calculated one from the Alexandria database"}, "ground_state": {"method": "r²SCAN", "program": "dft", "energy_above_hull_meV_per_atom": 41, "magnetic_order": "antiferromagnetic"}, "notes_on_the_results": {"notes": ["In the calculated order, spins are parallel out to 3.93 Å, and opposed in all of the V–V pairs at 4.62 Å and in none at 6.03 Å. The real crystal's pattern can be another.", "It isn't an altermagnet, since a translation takes one spin's atoms to the other's, which makes the two spins' bands the same at every k-point. None of the orders that were searched is one."]}}